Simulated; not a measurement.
{"formula": "Ti4NiIr", "space_group": "P4/mmm", "property": "orbital make-up of the electronic states", "method": {"name": "r²SCAN, with Löwdin's projections of the states", "program": "our DFT code", "known_error": "In our tests on 61 crystals, our DFT code and VASP agreed within 0.05 eV on a centre and 1 point on a share nine times in ten, but another choice of orbitals often changes a share by 10 to 60% of itself, and typically moves a centre by 0.1 eV, or by 0.3 for an early metal's d and 0.7 for a metal's p."}, "notes": ["Our DFT code projects the states on free atoms' orbitals, made orthogonal by Löwdin's method, and our own script averages over energy, so counts and shares are approximate.", "A shell's centre is the mean energy of the middle 80% of its filled states, over all its element's atoms, and its marks are the means around their 10% and 90% points. Its count includes its share of the bonds, so a formally empty shell has one too.", "Energies are from the Fermi level, and states are counted down to −12 eV, or −17 for Ti 3d. A shell may have gaps between its marks, so its centre is a mean and needn't be a level. Weight in a distant band can pull a mark far out, and the centre too.", "Densities of states are of both spins, and are converged to about 5%, except beside narrow peaks and in dips. Those at the Fermi level are averaged over about 0.1 eV, so beside a steep edge they take in its tail.", "The rest of the states lies in shells that aren't named, such as most elements' outer s, or in no orbital, as between the atoms. Most metals' empty p shells aren't projected on, so their neighbours' counts and shares take in part of that weight.", "These states are calculated without spin–orbit coupling, which would split Ir 5d."], "structure": {"cell": {"a": 3.032, "c": 9.709}, "sites": [["Ti", "2g", 0, 0, 0.3348], ["Ti", "2h", 0.5, 0.5, 0.1543], ["Ni", "1a", 0, 0, 0], ["Ir", "1d", 0.5, 0.5, 0.5]], "relaxed_in": "r²SCAN", "starting_structure": "a calculated one from the Open Quantum Materials Database"}, "values": {"filled_shells": {"Ti 3d": {"electrons_per_atom": 2.9, "centre_eV": -1.67, "lower_mark_eV": -4.1, "upper_mark_eV": -0.4}, "Ni 3d": {"electrons_per_atom": 8.8, "centre_eV": -2.51, "lower_mark_eV": -3.3, "upper_mark_eV": -1.2}, "Ir 5d": {"electrons_per_atom": 8.0, "centre_eV": -3.72, "lower_mark_eV": -5.0, "upper_mark_eV": -2.0}}, "states_at_the_fermi_level_per_eV_per_atom": 0.57, "mean_states_per_eV_per_atom_in_ranges_from_the_fermi_level": {"−1.5 to 0 eV": 1.03, "−0.3 to 0 eV": 0.62, "0 to 0.3 eV": 0.58, "0 to 1.5 eV": 1.14}, "shares_at_the_fermi_level_percent": {"Ti 3d": 61, "Ni 3d": 13, "Ir 5d": 7, "the rest": 19}, "states_at_the_fermi_level_per_eV_per_atom_of_its_element": {"Ti 3d": 0.51, "Ni 3d": 0.45, "Ir 5d": 0.24}}, "ground_state": {"method": "r²SCAN", "program": "our DFT code", "energy_above_hull_meV_per_atom": 22, "magnetic_order": "none"}, "notes_on_the_results": {"notes": ["Within 1.5 eV of the Fermi level the density of states, per eV and atom and averaged over about 0.1 eV, is highest (2.37) at −0.75 eV. It stays above half of that from −0.93 to −0.53 eV. Within 1.5 eV of the Fermi level it is lowest (0.56) at the lower end of that range."]}, "run_times": {"this_property": ["Our DFT code, r²SCAN single point with density of states (6 atoms, 576 k-points, 3,388-point k-mesh for the density of states): 36 s on 4 vCPUs (AMD EPYC)."]}}